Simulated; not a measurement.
{"formula": "Ta3ZnC2", "space_group": "P6_3/mmc", "property": "orbital make-up of the electronic states", "method": {"name": "r²SCAN, with Löwdin's projections of the states", "program": "our DFT code", "known_error": "In our tests on 61 crystals, our DFT code and VASP agreed within 0.05 eV on a centre and 1 point on a share nine times in ten, but another choice of orbitals often changes a share by 10 to 60% of itself, and typically moves a centre by 0.1 eV, or by 0.3 for an early metal's d and 0.7 for a metal's p."}, "notes": ["Our DFT code projects the states on free atoms' orbitals, made orthogonal by Löwdin's method, and our own script averages over energy, so counts and shares are approximate.", "A shell's centre is the mean energy of the middle 80% of its filled states, over all its element's atoms, and its marks are the means around their 10% and 90% points. Its count includes its share of the bonds, so a formally empty shell has one too.", "In our tests against measurement (in arXiv:1505.05245 and arXiv:2007.11150), r²SCAN put the d states of Zn and Cd 1.6 to 3.2 eV too high.", "Energies are from the Fermi level, and states are counted down to −17 eV. A shell may have gaps between its marks, so its centre is a mean and needn't be a level. Weight in a distant band can pull a mark far out, and the centre too.", "Densities of states are of both spins, and are converged to about 5%, except beside narrow peaks and in dips. Those at the Fermi level are averaged over about 0.1 eV, so beside a steep edge they take in its tail.", "The rest of the states lies in shells that aren't named, such as most elements' outer s, or in no orbital, as between the atoms. Most metals' empty p shells aren't projected on, so their neighbours' counts and shares take in part of that weight.", "These states are calculated without spin–orbit coupling, which would split Ta 5d."], "values": {"filled_shells": {"Ta 5d": {"electrons_per_atom": 4.0, "centre_eV": -3.76, "lower_mark_eV": null, "upper_mark_eV": -0.6}, "Zn 3d": {"electrons_per_atom": 9.9, "centre_eV": -6.86, "lower_mark_eV": -7.1, "upper_mark_eV": -6.5}, "C 2p": {"electrons_per_atom": 3.3, "centre_eV": -5.18, "lower_mark_eV": -7.2, "upper_mark_eV": -3.1}}, "states_at_the_fermi_level_per_eV_per_atom": 0.38, "mean_states_per_eV_per_atom_in_ranges_from_the_fermi_level": {"−1.5 to 0 eV": 0.4, "−0.3 to 0 eV": 0.41, "0 to 0.3 eV": 0.38, "0 to 1.5 eV": 0.33}, "shares_at_the_fermi_level_percent": {"Ta 5d": 81, "C 2p": 12, "Zn 3d": 1, "the rest": 6}, "states_at_the_fermi_level_per_eV_per_atom_of_its_element": {"Ta 5d": 0.61, "Zn 3d": 0.026, "C 2p": 0.14}}, "structure": {"cell": {"a": 3.138, "c": 18.611}, "sites": [["Ta", "2a", 0, 0, 0], ["Ta", "4f", "1/3", "2/3", 0.1334], ["Zn", "2b", 0, 0, 0.25], ["C", "4f", "1/3", "2/3", 0.5712]], "relaxed_in": "r²SCAN", "starting_structure": "a calculated one from the Open Quantum Materials Database"}, "ground_state": {"method": "r²SCAN", "program": "our DFT code", "energy_above_hull_meV_per_atom": 68, "magnetic_order": "none"}, "notes_on_the_results": {"notes": ["Part of Ta 5d lies far down, among the s bands, which pull its lower mark down to −9.2 eV, so that isn't given as a value.", "Within 1.5 eV of the Fermi level the density of states, per eV and atom and averaged over about 0.1 eV, is highest (0.58) at the lower end of that range. Within 1.5 eV of the Fermi level it is lowest (0.19) at +0.55 eV."]}, "run_times": {"this_property": ["Our DFT code, r²SCAN single point with density of states (12 atoms, 507 k-points, 2,304-point k-mesh for the density of states): 12 s on 16 vCPUs (AMD EPYC)."]}}